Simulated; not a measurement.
{"step": "CH2NH2* → CHNH2* + H*", "face": "tetragonal WSi₂(112)", "about": "Part of a network of reactions for the thermal atomic layer deposition of WSi2 on itself. The slab was cut from the crystal at rev-vdW-DF2's lattice (a = 3.226, c = 7.858 Å), and is 8.4 Å thick, with its lowest 57% of atoms held and Si outermost. In rev-vdW-DF2 it had the lowest surface energy of 19 endings of 9 low-index faces that aren't polar, each in its smallest cell, at chemical potentials midway between those of the film's equilibria with its two neighbouring solids. In rev-vdW-DF2's tests of this slab with Cl, CO and an adatom, a finer k-mesh than the energies' moved an energy of adsorption by up to 0.005 eV (0.3%), a wider cell (where the site was the same) by 0.04 eV (2.4%), and more held layers by 0.09 eV (5.5%), where the percentages are of those energies' mean size. Its outer atoms shift off their symmetric places, in patterns that lie within 0.02 eV a cell of one another. The film is taken to be this form of the crystal, though it may grow in another, or be amorphous.", "method": "Plane-wave PAW DFT in our DFT code. rev-vdW-DF2 made the structures and vibrations, from starts that learned potentials proposed, and r²SCAN+rVV10, optB88-vdW and RPBE are single points on those structures. optB88-vdW is close kin to rev-vdW-DF2, so their agreement shows little, and RPBE has no dispersion, so it binds large fragments too weakly. A star marks what is adsorbed. Each fragment is alone in its cell on a clean face, where a film that grows is crowded and rough. Energies are electronic, with no zero-point energy unless they say so. The slab is W24Si60, with its lowest 48 atoms held, in a cell of 1.24 nm² by 25 Å, with a dipole correction. Its k-mesh is 2×2 shifted for structures and 3×3 for energies, which are extrapolated from a Gaussian smearing of 0.2 eV. Each energy had a search for lower electronic states. rev-vdW-DF2's also tested for a magnet, and the other methods have spin only where it found one. Wavenumbers are with the slab held still, so by the reduced mass the stretch of a bond to one of its atoms is too low, by up to about half where that atom is much the lighter. Reactants and products are each at their lowest found, and apart, from runs that aren't among those timed here. Atoms count as bonded within 1.22 times the sum of their covalent radii plus 0.1 Å, and hollows of different stacking aren't told apart.", "search": "The learned potential PET-MAD began 18 scans and 40 guesses with the bonds half made, and refined the lowest, which it also tried at 24 other places. Another learned potential climbed from 32 copies of the lowest tops. DFT tried 4 of the lowest paths, and a lower one may exist. Moves between sites and conformers are taken to be faster than the step. One calculator jumped between all these structures, which is the likely cause of any warning on its trajectory's energy.", "known_errors": ["Against 15 barriers of small molecules on Ru, Rh, Ir and NiAl, derived from measurements (three are those of functionals that match molecular beams, one of them RPBE), the mean absolute error was 0.41 eV (46% of the mean size) in rev-vdW-DF2, 0.50 (55%) in r²SCAN+rVV10, 0.35 (39%) in optB88-vdW and 0.16 (18%) in RPBE. On average rev-vdW-DF2 put the 7 from the gas 0.56 eV (77%) too low, the 5 splittings on the surface 0.29 eV (31%) too low and the 3 recombinations 0.28 eV (22%) too high. In rev-vdW-DF2, 29 differences between them of over 0.2 eV (0.87 on average) were 58% off, and 86% had the right sign. So rev-vdW-DF2 missed our pass mark (0.2 eV and 25%, with differences under 50% off and 85% right in sign). RPBE met it. Trends between faces are barely tested. No measured case had a halogen, a precursor or a large ligand, or was on Mo or a silicide.", "A random 162 steps were searched again on PET-MAD alone, about three times as hard and from another seed. In rev-vdW-DF2 its top was over 0.1 eV lower (about 14% of a typical barrier) in 24, and that much higher in 11. Only 10 of the lower ones were converged saddles that lead to the products, and those were at most 0.5 eV lower.", "As a test of the program alone, VASP made r²SCAN+rVV10 single points on the same structures for 1099 steps of smaller fragments without spin. Its barriers differed from our DFT code's by a mean 0.004 eV (0.6% of their mean size), and by at most 0.03."], "outcome": "The top is a saddle that was converged on DFT's forces, with a negative curvature along its mode. DFT relaxations from its two sides gave the structures before and after it. Those could stop at 0.05 eV/Å, so either may be a shelf and no true minimum.", "top_above_the_reactants_eV": {"rev-vdW-DF2": 1.19, "r²SCAN+rVV10": 1.24, "optB88-vdW": 1.22, "RPBE": 1.23, "range": "0.05 eV, 4% of their mean size (0.05 eV without RPBE)"}, "reaction_energy_eV": {"rev-vdW-DF2": 0.25, "r²SCAN+rVV10": 0.21, "optB88-vdW": 0.24, "RPBE": 0.34, "range": "0.13 eV, 50% of their mean size (0.04 eV without RPBE)", "signs": "agree"}, "rates": {"about": "By transition-state theory, at kT/h over the highest in free energy of the top and the two sides, with no tunnelling, diffusion or count of equivalent paths. Where two fragments meet, a constant is per site, and is to be multiplied by both coverages. The adsorbate's atoms vibrate harmonically on a rigid slab, with imaginary modes and those under 50 cm⁻¹ raised to that, which understates the entropy of what is loosely bound.", "°C": [200, 300, 400], "forward": {"rev-vdW-DF2_zero_point_change_to_the_top_eV": -0.18, "rev-vdW-DF2_prefactor_over_the_top_at_300_°C_per_s": "1.2e+13", "log10_rate_constant_per_s": {"rev-vdW-DF2": [2.2, 4.1, 5.5], "r²SCAN+rVV10": [1.7, 3.8, 5.2], "optB88-vdW": [1.9, 3.9, 5.4], "RPBE": [1.8, 3.9, 5.3], "range": [0.5, 0.3, 0.3], "range_without_RPBE": [0.5, 0.3, 0.3]}}, "backward": {"rev-vdW-DF2_zero_point_change_to_the_top_eV": -0.04, "rev-vdW-DF2_prefactor_over_the_top_at_300_°C_per_s": "1.4e+13", "log10_rate_constant_per_s": {"rev-vdW-DF2": [3.4, 5.1, 6.3], "r²SCAN+rVV10": [2.6, 4.5, 5.8], "optB88-vdW": [3.1, 4.9, 6.2], "RPBE": [4.0, 5.7, 6.8], "range": [1.4, 1.2, 1.0], "range_without_RPBE": [0.8, 0.6, 0.5]}}}, "in_rev-vdW-DF2": {"apart": {"CH2NH2*": "C to 1 Si; N to 1 Si", "CHNH2*": "C to 2 Si", "H*": "H to 1 Si"}, "along_the_path": {"before": {"eV_against_the_top_on_the_structures_mesh": -1.22, "parting_C1–H2_Å": 1.1, "bonded": "C to 1 Si; N to 1 Si"}, "top": {"eV_against_the_top_on_the_structures_mesh": 0.0, "parting_C1–H2_Å": 1.82, "bonded": "C to 1 Si; H to 1 W"}, "after": {"eV_against_the_top_on_the_structures_mesh": -0.01, "parting_C1–H2_Å": 2.19, "bonded": "C to 1 Si; H to 1 W"}}, "at_the_top": {"bonds_to_the_slab_Å": {"C1–Si(s)": [1.88], "H2–W(s)": [1.8]}, "own_bonds_Å": {"C1–H3": 1.1, "C1–N4": 1.33, "N4–H5": 1.02, "N4–H6": 1.03}, "bader_charge_e": -0.52, "bader_charges_e": {"C1": -0.04, "H2": -0.24, "H3": 0.08, "N4": -1.12, "H5": 0.41, "H6": 0.41}, "work_function_eV": {"clean": 4.63, "with_it": 3.76}, "d_band_centre_of_the_bonded_atoms_when_clean_eV": -0.31, "largest_move_of_a_slab_atom_Å": 0.19, "wavenumbers_cm-1": "162i 81 163 284 342 484 537 575 640 901 1057 1287 1373 1537 1593 3038 3297 3487", "structure_Å": "C1 0.00 0.00 1.67; H2 1.11 1.04 0.66; H3 0.92 -0.27 2.20; N4 -0.86 0.75 2.34; H5 -0.59 1.28 3.17; H6 -1.74 1.04 1.89; Si(s) -0.31 -0.73 -0.04; W(s) 1.11 1.11 -1.14"}}, "doubts": ["Some of these results are doubtful; see the notes after them."], "notes_on_the_results": {"doubts": ["CHNH2* moves distant atoms of the slab by up to 0.44 Å, so its energy may include a change of the face itself."]}, "run_times": ["a search for a fragment's poses with the learned potential PET-MAD (90 atoms): 196 s on 16 vCPUs (Intel Xeon).", "a search for a step's saddles with the learned potential PET-MAD (90 atoms): 515 s on 16 vCPUs (AMD EPYC).", "rev-vdW-DF2 search for a saddle and its ends in our DFT code, with the learned potential PET-MAD choosing the steps, 2 runs (90 atoms): 568 to 781 s each on 16 vCPUs (AMD EPYC, Intel Xeon).", "rev-vdW-DF2 relaxation of a slab in our DFT code (84 atoms): 26 s on 16 vCPUs (AMD EPYC).", "rev-vdW-DF2 single point on a slab in our DFT code, with a search for lower electronic states, 3 runs (84 to 90 atoms): 16 to 258 s each on 16 vCPUs (AMD EPYC).", "r²SCAN+rVV10 single point on a slab in our DFT code, with a search for lower electronic states, 2 runs (84 to 90 atoms): 82 to 107 s each on 16 vCPUs (AMD EPYC).", "optB88-vdW single point on a slab in our DFT code, with a search for lower electronic states, 2 runs (84 to 90 atoms): 29 to 57 s each on 16 vCPUs (AMD EPYC, Intel Xeon).", "RPBE single point on a slab in our DFT code, with a search for lower electronic states, 2 runs (84 to 90 atoms): 19 to 31 s each on 16 vCPUs (AMD EPYC).", "searches for saddles and their ends with a learned potential, and not DFT (90 atoms): 16 s on one shared H100.", "rev-vdW-DF2 force constants of an adsorbate by finite differences in our DFT code (90 atoms): 430 s on 16 vCPUs (AMD EPYC)."]}